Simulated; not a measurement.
{"formula": "Na3PaPu3Se8", "space_group": "R-3m", "property": "orbital make-up of the electronic states", "method": {"name": "r²SCAN+rVV10, with Löwdin's projections of the states", "program": "our DFT code", "known_error": "In our tests on 61 crystals, our DFT code and VASP agreed within 0.05 eV on a centre and 1 point on a share nine times in ten, but another choice of orbitals often changes a share by 10 to 60% of itself, and typically moves a centre by 0.1 eV, or by 0.3 for an early metal's d and 0.7 for a metal's p."}, "notes": ["Our DFT code projects the states on free atoms' orbitals, made orthogonal by Löwdin's method, and our own script averages over energy, so counts and shares are approximate.", "A shell's centre is the mean energy of the middle 80% of its filled states, over all its element's atoms, and its marks are the means around their 10% and 90% points. Its count includes its share of the bonds, so a formally empty shell has one too.", "In reality the 5f states of Pa and Pu are much changed by spin–orbit coupling and by correlation, which are left out, so their figures are only a rough guide.", "The shares of the highest filled and the lowest empty state are means over any states that are degenerate with them. Those within 0.3 eV can differ, since a flatter band nearby can outweigh that state.", "The rest of the states lies in shells that aren't named, such as most elements' outer s, or in no orbital, as between the atoms. Most metals' empty p shells aren't projected on, so their neighbours' counts and shares take in part of that weight.", "The d shells of Pa and Pu are wide enough to take in part of the neighbours' states, so their weight in the filled states can be too high.", "These states are calculated without spin–orbit coupling, which would split Se 4p.", "The remaining notes are on the crystal's structure and ground state.", "Few compounds of Pa have been made, so a missing competing phase is likelier than usual.", "A partly filled 5f shell has several states in r²SCAN, and a calculation can end in one that is up to 0.1 eV per atom above the lowest, with another gap and another ranking of the magnetic orders.", "The ground state's moments on protactinium and plutonium are the spins alone, without the orbital moments that spin–orbit coupling brings. The real moments on protactinium and plutonium, and their order, may be quite different, or they may vanish.", "r²SCAN puts the filled 5f levels of protactinium and plutonium too high and the empty ones too low, so the real gap may be much wider than r²SCAN's.", "r²SCAN+rVV10 can choose the wrong magnetic order, or give one to a crystal that really has none."], "caution": "The crystal's structure or ground state is in some doubt; see the notes after the results.", "values": {"filled_shells": {"Pa 6d": {"electrons_per_atom": 2.5, "centre_eV": null, "lower_mark_eV": null, "upper_mark_eV": -2.7}, "Pa 5f": {"electrons_per_atom": 1.8, "centre_eV": -1.18, "lower_mark_eV": -3.1, "upper_mark_eV": 0.0}, "Pu 6d": {"electrons_per_atom": 2.0, "centre_eV": null, "lower_mark_eV": null, "upper_mark_eV": -2.5}, "Pu 5f": {"electrons_per_atom": 5.3, "centre_eV": -1.21, "lower_mark_eV": -2.5, "upper_mark_eV": -0.7}, "Se 4p": {"electrons_per_atom": 4.6, "centre_eV": -3.09, "lower_mark_eV": -4.2, "upper_mark_eV": -2.1}}, "shares_within_0.3_eV_of_the_valence_band_top_percent": {"Pa 5f": 83, "Pu 5f": 13, "Pu 6d": 2, "Se 4p": 1, "the rest": 1}, "shares_within_0.3_eV_of_the_conduction_band_bottom_percent": {"Pu 5f": 84, "Pa 5f": 6, "Se 4p": 5, "Pu 6d": 3, "Pa 6d": 1, "the rest": 1}, "shares_of_the_highest_filled_state_percent": {"Pa 5f": 91, "Pu 5f": 7, "Se 4p": 1}, "shares_of_the_lowest_empty_state_percent": {"Pu 5f": 93, "Pu 6d": 4, "Pa 6d": 1, "Se 4p": 1, "the rest": 1}, "other_spins_edge_below_the_valence_band_top_eV": 1.86, "other_spins_edge_above_the_conduction_band_bottom_eV": 1.01, "top_and_bottom_have_opposite_spins": false}, "structure": {"cell": {"a": 8.452, "c": 20.395}, "sites": [["Na", "9d", 0.5, 0, 0.5], ["Pa", "3a", 0, 0, 0], ["Pu", "9e", 0.5, 0, 0], ["Se", "6c", 0, 0, 0.2548], ["Se", "18h", 0.1626, 0.8374, 0.0775]], "relaxed_in": "r²SCAN+rVV10", "starting_structure": "a calculated one from the Alexandria database"}, "ground_state": {"method": "r²SCAN+rVV10", "program": "our DFT code", "energy_above_hull_meV_per_atom": 18, "magnetic_order": "ferromagnetic", "kind_of_order_is_decided_in_this_method": false}, "notes_on_the_results": {"notes": ["Part of Pa 6d lies far down, among the s bands, which pull its lower mark down to −13.2 eV, and can pull its centre too, which comes out at −4.70 eV, so neither is given as a value.", "Part of Pu 6d lies far down, among the s bands, which pull its lower mark down to −13.1 eV, and can pull its centre too, which comes out at −4.89 eV, so neither is given as a value.", "Energies are from the valence-band top, and states are counted down to −12 eV, or −17 for Pa 6d, Pu 6d and Se 4p. A shell may have gaps between its marks, so its centre is a mean and needn't be a level. Weight in a distant band can pull a mark far out, and the centre too.", "The remaining notes are on the crystal's structure and ground state.", "The magnetic order is undecided, since the lowest states are too close to rank with confidence."]}, "run_times": {"this_property": ["Our DFT code, r²SCAN+rVV10 single point with density of states (15 atoms, 5×5×5 k-mesh, 8×8×8 k-mesh for the density of states, spin-polarised): 3.1 min on 16 vCPUs (Intel Xeon)."]}}